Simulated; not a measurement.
{"formula": "Mo3SeCl7", "space_group": "P3m1", "property": "one free layer's structure and bands, and the energy to peel it off the crystal", "method": {"name": "r²SCAN+U+rVV10 (U = 2.7 eV on Mo), with HSE06 for the gap that is marked so", "program": "dft", "known_error": "Layers with moments or a Hubbard U are all but untested against measurement, and in our tests of r²SCAN+rVV10 on others its exfoliation energies lay within the wide scatter of measurements for three crystals and 35% under the one measurement for a fourth, the gaps of 11 monolayers were on average a fifth narrower than tunnelling spectra give on a substrate (which itself narrows them), and the ionisation energies of three dichalcogenides were within 0.15 eV of the usual values on a substrate, so that with the narrow gaps their affinities came out 0.4 to 0.6 eV too large, while wide-gap BN's ionisation energy was 1.5 eV too small. Those tests were all without HSE06."}, "notes": ["The gap is called direct or indirect in the zone of the layer's magnetic cell.", "X lies along the layer's a, and Y along its b.", "The layer is polar, so its ionisation energies and affinities are for its lower face and then its upper one, by the heights in its structure.", "The layer's gap and levels depend on the Hubbard U, and on the program: in our tests on three such layers, two programs' gaps differed by 0.03 to 0.5 eV.", "The layer's values leave out spin–orbit coupling.", "The free layer keeps the order of spins that it has within the crystal, and no other was tried.", "The crystal's spins or orbitals distort it. The bulk structure given here averages that out, but the layer keeps it, and its strain and contacts are counted from the distorted crystal.", "The shortest contact between the crystal's layers is Cl–Cl.", "The layer was relaxed with about 14 Å of vacuum between its images, keeping its symmetry, and wasn't tested for distortions or unstable vibrations. Its cell is converged to about 0.3% by its stress, with any steps made between relaxations in fixed cells.", "The space group and the ground state are the bulk crystal's, as are the sizes of the errors in the later notes, though their warnings about the method hold for the layer too.", "The remaining notes are on the crystal's structure and ground state.", "r²SCAN+U+rVV10 can choose the wrong magnetic order, or give one to a crystal that really has none."], "caution": "Some of these results are doubtful; see the notes after them.", "values": {"exfoliation_energy_meV_per_Å2": 13.0, "exfoliation_energy_meV_per_atom": 55, "layer_band_gap_eV": 3.17, "layer_gap_is_direct": null, "layer_least_direct_gap_eV": 3.2, "layer_least_direct_gap_at": "Y", "layer_band_gap_hse06_eV": 2.57, "layer_ionisation_energy_eV": [6.95, 7.1], "layer_electron_affinity_eV": [3.78, 3.93], "layer_step_in_vacuum_level_eV": 0.15, "layer_magnetic_order": "antiferromagnetic", "layer_thickness_between_outermost_nuclei_Å": 3.02, "layer_strain_when_freed_percent": 0.0, "layer_spacing_in_the_crystal_Å": 5.86, "shortest_contact_between_layers_Å": 3.59}, "structure": {"free_layer": {"layer_group_in_its_standard_setting": "cm11", "cell": {"a": 7.361, "b": 12.568, "gamma": 90.0}, "columns": ["element", "x", "y", "height_Å", "moment_within_its_sphere_μB"], "atoms": [["Mo", 0.248, 0.7953, 0.027, 2.2], ["Mo", 0.252, 0.2953, 0.027, -2.2], ["Mo", 0.748, 0.2953, 0.027, -2.2], ["Mo", 0.752, 0.7953, 0.027, 2.2], ["Mo", 0.0, 0.0472, 0.034, 2.19], ["Mo", 0.5, 0.5472, 0.034, -2.19], ["Se", 0.0, 0.879, 1.512, -0.11], ["Se", 0.5, 0.379, 1.512, 0.11], ["Cl", 0.0, 0.2141, -1.512, -0.01], ["Cl", 0.5, 0.7141, -1.512, 0.01], ["Cl", 0.2378, 0.9599, -1.348, 0.01], ["Cl", 0.2622, 0.4599, -1.348, -0.01], ["Cl", 0.7378, 0.4599, -1.348, -0.01], ["Cl", 0.7622, 0.9599, -1.348, 0.01], ["Cl", 0.0, 0.7171, -1.345, 0.02], ["Cl", 0.5, 0.2171, -1.345, -0.02], ["Cl", 0.0, 0.3717, 1.354, -0.01], ["Cl", 0.5, 0.8717, 1.354, 0.01], ["Cl", 0.2394, 0.1321, 1.408, 0.0], ["Cl", 0.2606, 0.6321, 1.408, 0.0], ["Cl", 0.7394, 0.6321, 1.408, 0.0], ["Cl", 0.7606, 0.1321, 1.408, 0.0]], "relaxed_in": "r²SCAN+U+rVV10 (U = 2.7 eV on Mo)"}, "bulk_crystal": {"cell": {"a": 7.308, "c": 5.859}, "sites": [["Mo", "3d", 0.1668, 0.8332, 0], ["Se", "1a", 0, 0, 0.2512], ["Cl", "1b", "1/3", "2/3", 0.7395], ["Cl", "3d", 0.4938, 0.5062, 0.2329], ["Cl", "3d", 0.8385, 0.1615, 0.7668]], "relaxed_in": "r²SCAN+U+rVV10 (U = 2.7 eV on Mo)", "starting_structure": "a calculated one, made by putting other elements into a structure from the Materials Project or the Crystallography Open Database and relaxing it with the learned potential PET-OMat"}}, "ground_state": {"method": "r²SCAN+U+rVV10", "program": "dft", "energy_above_hull_meV_per_atom": 15, "magnetic_order": "antiferromagnetic"}, "notes_on_the_results": {"notes": ["The layer's gap comes out indirect, with its valence top at Y and its conduction bottom at S, but by under 0.1 eV, too little for the method to settle.", "In HSE06, by the DFT code, at the same positions and without spin–orbit coupling or a dipole correction, the layer's gap is 2.57 eV. The crystal's gap in HSE06 is 2.39 eV.", "The cell given is the layer's magnetic one, with 2 times the area of its chemical cell.", "The remaining notes are on the crystal's structure and ground state.", "The crystal's relaxation moved far from the starting structure.", "One compound that might be among its lowest competing phases, Mo₁₅Se₁₉ (from the Materials Project, space group P6_3/m, with 68 atoms in its primitive cell), went uncalculated, so the energy above the hull may be too low.", "In its magnetic order, a distortion strains the crystal by up to 0.7% and shifts atoms by up to 0.03 Å, which is averaged out in the structure that is given.", "A U works against bonds between atoms of Mo or W, and favours moments in their place. In this crystal, atoms of Mo or W have moments, and their polyhedra share edges or faces. Not all such neighbours really bond. But if these do, their moments, their couplings and the gap may be false, and a form with shorter bonds may be more stable.", "The gap in r²SCAN+U+rVV10 may be too narrow, but a U on Mo or W can also open a gap in a crystal that is really a metal."]}, "run_times": {"this_property": ["r²SCAN+U+rVV10 single point, 9 runs (22 atoms, spin-polarised): from 11 s (30 k-points) to 35 s (6 k-points, cell with vacuum) on 16 vCPUs, summing to 2.3 min.", "r²SCAN+U+rVV10 relaxation in a fixed cell, 3 runs (22 atoms, 6 k-points, spin-polarised, cell with vacuum): from 22 s (5 steps) to 23 s (4 steps) on 16 vCPUs (AMD EPYC), summing to 68 s.", "r²SCAN+U+rVV10 single point with band energies, 3 runs (22 atoms, 6 k-points, spin-polarised, cell with vacuum): from 64 s (bands at 32 k-points) to 3.0 min (bands at 65 k-points) on 16 vCPUs (AMD EPYC), summing to 5.3 min.", "HSE06 single point with band energies (22 atoms, 4 k-points, bands at 7 k-points, spin-polarised, cell with vacuum): 86 s on 32 vCPUs (AMD EPYC).", "HSE06 single point with band energies (22 atoms, 18 k-points, bands at 5 k-points, spin-polarised): 60 s on 16 vCPUs (AMD EPYC).", "PBEsol+U single point, 2 runs (22 atoms, spin-polarised): 9 s (2 k-points, cell with vacuum) and 11 s (6 k-points) on 4 vCPUs (AMD EPYC).", "HSE06 single point (22 atoms, 4 k-points, spin-polarised, cell with vacuum): 40 s on 32 vCPUs (Intel Xeon).", "HSE06 single point (22 atoms, 18 k-points, spin-polarised): 32 s on 16 vCPUs (AMD EPYC).", "Together these used 3.9 vCPU-hours."]}}